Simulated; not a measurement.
{"formula": "YbIrGe", "space_group": "Pnma", "property": "Mössbauer parameters", "of": {"nucleus": "193Ir"}, "method": {"name": "r²SCAN", "program": "dft", "known_error": "These runs use the DFT code's usual PAW data, as the ground state did."}, "notes": ["The hyperfine field rests on the calculated magnetic order, leaves out its orbital and dipolar parts, which can be as large, and isn't given as a value. It has hardly been tested at this nucleus, and may be several times off.", "Spin–orbit coupling is left out, which can move the gradients at and beside Yb and Ir. In our tests it moved some heavy elements' by next to nothing, and Bi's in Bi₂Se₃ by over half.", "The gradients are those of the magnetic state, whose order, uneven filling of the orbitals or slight distortion can give a site a gradient or an asymmetry that the structure's symmetry forbids.", "Where the asymmetry is near 1, the signs and Vzz's axis say little.", "The remaining notes are on the crystal's structure and ground state.", "r²SCAN binds trivalent Yb too weakly, by about 0.6 eV for each Yb atom beyond its usual error, and divalent YbCl₂ by 0.4, in our tests against measurement. It also puts Yb's filled 4f levels too high, which narrows the gap of a compound of divalent Yb or closes it."], "caution": "The crystal's structure or ground state is in some doubt; see the notes after the results.", "values": {"sites": {"Ir": {"isomer_shift_mm_per_s": 0.09, "quadrupole_splitting_mm_per_s": -1.47, "Vzz_1e21_V_per_m2": -8.57, "asymmetry": 0.86, "Vzz_axis": "along c", "contact_hyperfine_field_T": null}}}, "structure": {"cell": {"a": 6.958, "b": 4.288, "c": 7.381}, "sites": [["Yb", "4c", 0.0028, 0.25, 0.1857], ["Ir", "4c", 0.158, 0.25, 0.5643], ["Ge", "4c", 0.2973, 0.25, 0.8881]], "relaxed_in": "r²SCAN", "starting_structure": "a measured one from the Crystallography Open Database"}, "ground_state": {"method": "r²SCAN", "program": "dft", "energy_above_hull_meV_per_atom": 0, "magnetic_order": "antiferromagnetic", "kind_of_order_is_decided_in_this_method": false}, "notes_on_the_results": {"notes": ["The parameters are for atoms at rest. Velocities are for the γ ray of 73 keV. The splitting has the sign of eQVzz, for the ground level's tabulated quadrupole moment Q of +751 mb (Stone, IAEA, INDC(NDS)-0833, 2021).", "At Ir the calculation gives a contact hyperfine field of size 1.7 T.", "By Löwdin's projections in the DFT code, Ir's d orbitals hold 8.08 electrons, and dxy + dx²−y² − (dxz + dyz)/2 − dz² is −0.11, with z along the axis of Vzz. These counts move charge from anions to cations, so they compare only between sites with like neighbours, and to about 0.03 electron. A positive imbalance makes Vzz more positive, but uneven p orbitals, which aren't counted, often outweigh it.", "The isomer shift is against Ir metal, from the density at the nucleus by a straight line that is fitted to the measured shifts of 7 sites. So few sites make the known error itself unsure, and five of them are complex ions, which we calculated in salts of our own choice.", "The remaining notes are on the crystal's structure and ground state.", "The magnetic order is undecided, since the lowest states are too close to rank with confidence. DFT often gives a metal weak moments that the real one lacks, so this one's may not be real.", "Spin–orbit coupling takes the ground state's density of states at the Fermi level from 1.57 to 2.09 per eV per atom. So large a change may come from a sharp peak, and is then unreliable.", "Spin–orbit coupling takes the ground state's largest spin moment from 0.38 to 0.26 μB."]}, "run_times": {"this_property": ["r²SCAN single point with electric field gradients (12 atoms, 840 k-points, spin-polarised): 4.4 min on 16 vCPUs (Intel Xeon).", "r²SCAN single point with electric field gradients on a coarser k-mesh as a check (12 atoms, 400 k-points, spin-polarised): 1.9 min on 16 vCPUs (Intel Xeon).", "r²SCAN single point (12 atoms, 400 k-points, spin-polarised): 8.4 min on 32 vCPUs (AMD EPYC).", "Together these used 6.2 vCPU-hours."]}}